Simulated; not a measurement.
{"formula": "K2Ag2TiTe4", "space_group": "C222", "property": "refractive index and optical absorption", "method": {"name": "r²SCAN+rVV10 by independent particles, moved to HSE06's gap, without excitons, local fields, phonons or spin–orbit coupling", "program": "dft", "known_error": "In our tests on 54 crystals with direct gaps over 1.2 eV, it missed the refractive index measured below the gap by 3% on average, while Abbe numbers were about a quarter too high, and absorption near the edge was often only half the measured."}, "notes": ["If p, d or f levels of Te form a band edge, spin–orbit coupling mixes them, which can brighten a weak or forbidden transition, though not one that parity forbids, and can shrink the spread between polarisations.", "The onsets share the error of HSE06's gap. In our tests on nine compounds of Cu with an early transition metal, HSE06 was usually too wide, by 0.3 eV on average, and in two such oxides of Ag it was within 0.25.", "Coordinates of k are in the reciprocal axes of the conventional cell.", "The remaining notes are on the crystal's structure and ground state.", "r²SCAN+rVV10 puts Cu's and Ag's filled d levels too high, so such a compound's gap is typically 0.6 to 1.1 eV too narrow, and can close."], "caution": "Some of these results are doubtful; see the notes after them.", "values": {"refractive_index_at_long_wavelengths": 2.64, "electronic_permittivity": 6.98, "refractive_index_at_589_nm": 3.32, "refractive_index_at_589_nm_by_polarisation": {"along a": 3.23, "along b": 3.53, "along c": 3.2}, "birefringence_at_long_wavelengths": 0.1, "birefringence_at_589_nm": 0.328, "abbe_number": null, "onset_of_direct_absorption_at_1_per_μm_eV": 1.85, "onset_above_band_gap_eV": 0.48, "onset_of_direct_absorption_at_10_per_μm_eV": 2.3, "direct_absorption_at_589_nm_per_μm": 2.7, "efficiency_of_an_ideal_solar_cell_0.5_μm_thick_by_direct_absorption_percent": 19.5}, "structure": {"cell": {"a": 6.351, "b": 14.347, "c": 6.325}, "sites": [["K", "4k", 0.25, 0.25, 0.2555], ["Ag", "2a", 0, 0, 0], ["Ag", "2c", 0.5, 0, 0.5], ["Ti", "2b", 0, 0.5, 0], ["Te", "8l", 0.2341, 0.3874, 0.7661]], "relaxed_in": "r²SCAN+rVV10", "starting_structure": "a calculated one, made by putting other elements into a structure from the Materials Project or the Crystallography Open Database and relaxing it with the learned potential PET-OMat"}, "ground_state": {"method": "r²SCAN+rVV10", "program": "dft", "energy_above_hull_meV_per_atom": 0, "magnetic_order": "none"}, "notes_on_the_results": {"notes": ["Every transition is moved up by 0.51 eV, which makes the least direct gap 1.61 eV, as in HSE06. The band gap in HSE06 is 1.38 eV, and without phonons nothing is absorbed between the two.", "The transition across r²SCAN+rVV10's least direct gap, at the zone-boundary point k = (0, 0, 0.5), is weak: its Kane energy 2|p|²/m is 0.18 eV, as a mean over polarisations (0.54 along a, 0.00 along b and 0.00 along c). The first transition at that point whose mean Kane energy is 1 eV or more lies 2.97 eV higher.", "Some polarisation reaches 1 per μm at 1.64 eV, and at 2.13 eV all of them do, a spread of 0.49 eV. By axis, it is first reached at 1.64 eV along a, 2.07 eV along b and 2.13 eV along c.", "Up to 9 eV, the mean ε₂, smoothed by 0.1 eV, has peaks of 9.9 at 2.8 eV, 6.3 at 4.6 eV and 7.4 at 6.7 eV.", "Light of 589 nm lies above the direct gap, so the index there is the real part of a complex one, which we haven't tested and which can change fast with the wavelength. The mean index rises by 0.5137 from 656 to 486 nm, for an Abbe number of 4.5, which doesn't count, since the crystal absorbs at or near those wavelengths.", "Sunlight (AM1.5G) offers 33.8 mA/cm² above the band gap of 1.38 eV, of which a film 500 nm thick on a mirror, with no reflection at its front, absorbs 19.9 by direct transitions. With only the radiative loss of a perfect absorber with that gap, a film's efficiency would be 19.5%."]}, "run_times": {"this_property": ["HSE06 single point with band energies (9 atoms, 75 k-points, bands at 8 k-points): 46 s on 16 vCPUs (Intel Xeon).", "r²SCAN+rVV10 single point with independent-particle optics (9 atoms, 64 k-points, 32-point k-mesh for the optics, 122 bands, k·p interpolation between the k-points): 1.7 min on 4 vCPUs (Intel Xeon).", "r²SCAN+rVV10 single point with independent-particle optics (9 atoms, 64 k-points, 1 k-point for the optics, 21 empty bands): 40 s on 4 vCPUs (Intel Xeon).", "Together these used 22 vCPU-minutes."]}}